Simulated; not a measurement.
{"formula": "Ba3SnS5", "space_group": "I4/mcm", "property": "Mössbauer parameters", "of": {"nucleus": "119Sn"}, "method": {"name": "r²SCAN+rVV10", "program": "dft", "known_error": "In our tests its isomer shifts missed 27 measured ones by 0.12 mm/s on average, and its splittings were typically a quarter off, and too large for tin(II)."}, "notes": ["The parameters are for atoms at rest. Velocities are for the γ ray of 23.87 keV. The splitting has the sign of eQVzz, for the excited level's tabulated quadrupole moment Q of −132 mb (Stone, IAEA, INDC(NDS)-0833, 2021).", "The isomer shift is against CaSnO₃ or SnO₂, from the density at the nucleus by a straight line that is fitted to the measured shifts of 27 sites. How well it ranks similar crystals hasn't been tested.", "Spin–orbit coupling is left out, which can move the gradients at and beside Sn. In our tests it moved some heavy elements' by next to nothing, and Bi's in Bi₂Se₃ by over half.", "The remaining notes are on the crystal's structure and ground state.", "The gap in r²SCAN+rVV10 is typically 20 to 30% too narrow, by our tests."], "values": {"sites": {"Sn": {"isomer_shift_mm_per_s": 1.17, "quadrupole_splitting_mm_per_s": 0.29, "Vzz_1e21_V_per_m2": -3.54, "asymmetry": 0, "Vzz_axis": "along c"}}}, "structure": {"cell": {"a": 8.392, "c": 14.447}, "sites": [["Ba", "4a", 0, 0, 0.25], ["Ba", "8h", 0.1612, 0.6612, 0], ["Sn", "4b", 0, 0.5, 0.25], ["S", "4c", 0, 0, 0], ["S", "16l", 0.1548, 0.6548, 0.3527]], "relaxed_in": "r²SCAN+rVV10", "starting_structure": "a calculated one from the Materials Project"}, "ground_state": {"method": "r²SCAN+rVV10", "program": "dft", "energy_above_hull_meV_per_atom": 22, "magnetic_order": "none"}, "notes_on_the_results": {"notes": ["By Löwdin's projections, Sn's valence shell holds 1.08 s and 2.05 p electrons, of which the p orbital along the axis of Vzz holds 0.68 electrons, and the two across it 0.68 each on average. These counts move charge from anions to cations, so they compare only between sites with like neighbours, and to about 0.03 electron. In our tests an imbalance of under 0.2 electron followed the gradient poorly. In a few test crystals an s electron was worth about +3.6 mm/s of shift, and a p electron −0.4."]}, "run_times": {"this_property": ["r²SCAN+rVV10 single point with electric field gradients (18 atoms, 75 k-points): 19 s on 4 vCPUs (AMD EPYC).", "r²SCAN+rVV10 single point (18 atoms, 75 k-points): 22 s on 4 vCPUs (AMD EPYC).", "Together these used 2.7 vCPU-minutes."]}}